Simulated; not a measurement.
{"formula": "MoRuRhPt", "space_group": "Pmmm", "property": "electric field gradients and quadrupole couplings", "method": {"name": "r²SCAN", "program": "dft", "known_error": "These runs use's own PAW data, which differ from the ground state's."}, "notes": ["The gradients are for atoms at rest. Vzz is the tensor's principal value of largest size. A coupling is the size of eQVzz/h, for the isotope's tabulated quadrupole moment Q (Stone, IAEA, INDC(NDS)-0833, 2021).", "Spin–orbit coupling is left out, which can move the gradients at and beside Pt. In our tests it moved some heavy elements' by next to nothing, and Bi's in Bi₂Se₃ by over half.", "We haven't compared a gradient at Pt with measurement, so the known error doesn't cover it."], "caution": "Some of these results are doubtful; see the notes after them.", "structure": {"cell": {"a": 3.777, "b": 3.84, "c": 3.96}, "sites": [["Mo", "1a", 0, 0, 0], ["Ru", "1f", 0.5, 0.5, 0], ["Rh", "1d", 0.5, 0, 0.5], ["Pt", "1g", 0, 0.5, 0.5]], "relaxed_in": "r²SCAN", "starting_structure": "a calculated one from the Alexandria database"}, "values": {"sites": {"Mo": {"Vzz_1e21_V_per_m2": 0.61, "asymmetry": 0.31, "isotope": "95Mo", "quadrupole_coupling_size_MHz": 0.325, "highest_NQR_line_MHz": 0.096}, "Ru": {"Vzz_1e21_V_per_m2": -1.37, "asymmetry": 0.37, "isotope": "101Ru", "quadrupole_coupling_size_MHz": 15.2, "highest_NQR_line_MHz": 4.46}, "Rh": {"Vzz_1e21_V_per_m2": 1.92, "asymmetry": 0.18}, "Pt": {"Vzz_1e21_V_per_m2": 3.13, "asymmetry": 0.48, "Vzz_axis": "along b"}}}, "ground_state": {"method": "r²SCAN", "program": "dft", "energy_above_hull_meV_per_atom": 77, "magnetic_order": "none"}, "notes_on_the_results": {"notes": ["By Löwdin's projections in the DFT code, Pt's d orbitals hold 8.78 electrons, and dxy + dx²−y² − (dxz + dyz)/2 − dz² is 0.00, with z along the axis of Vzz. These counts move charge from anions to cations, so they compare only between sites with like neighbours, and to about 0.03 electron. A positive imbalance makes Vzz more positive, but uneven p orbitals, which aren't counted, often outweigh it.", "The gradient at Pt is what is left of large parts that cancel.", "At Mo, Ru and Rh, a coarser mesh of k-points may change the gradient by up to a quarter, or by 0.04 × 10²¹ V/m² where it is small."]}, "run_times": {"this_property": ["r²SCAN single point with electric field gradients (4 atoms, 16,800 k-points): 4.6 min on 4 vCPUs (Intel Xeon).", "r²SCAN single point with electric field gradients on a coarser k-mesh as a check (4 atoms, 6,720 k-points): 82 s on 4 vCPUs (Intel Xeon).", "r²SCAN single point (4 atoms, 4,050 k-points): 63 s on 4 vCPUs (Intel Xeon).", "Together these used 28 vCPU-minutes."]}}